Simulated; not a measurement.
{"formula": "K2Cu2Cl7", "space_group": "P-1", "property": "electric field gradients and quadrupole couplings", "method": {"name": "r²SCAN+rVV10", "program": "dft", "known_error": "In our tests on 74 crystals, none a known magnet or with a U, 83 quadrupole couplings lay typically 10% from the measured ones, but small ones can be far off, and in four salts with nearly degenerate d orbitals Fe's Mössbauer splittings were mostly 1.6 to 3 times too large."}, "notes": ["The gradients are for atoms at rest. Vzz is the tensor's principal value of largest size. A coupling is the size of eQVzz/h, for the isotope's tabulated quadrupole moment Q (Stone, IAEA, INDC(NDS)-0833, 2021). A site's number counts its element's sites in the structure's order.", "The gradients are those of the magnetic state, whose order, uneven filling of the orbitals or slight distortion can give a site a gradient or an asymmetry that the structure's symmetry forbids. Where it makes a site's atoms differ, the largest is given. An NQR line leaves out the hyperfine field of that order, which would split it.", "The remaining notes are on the crystal's structure and ground state.", "r²SCAN+rVV10 can choose the wrong magnetic order, or give one to a crystal that really has none."], "caution": "The crystal's structure or ground state is in some doubt; see the notes after the results.", "structure": {"cell": {"a": 4.074, "b": 8.132, "c": 8.517, "alpha": 111.87, "beta": 89, "gamma": 91.14}, "sites": [["K", "2i", 0.1933, 0.3142, 0.6963], ["Cu", "2i", 0.3314, 0.1828, 0.211], ["Cl", "1a", 0, 0, 0], ["Cl", "2i", 0.3274, 0.3816, 0.0945], ["Cl", "2i", 0.3105, 0.9855, 0.3275], ["Cl", "2i", 0.2611, 0.6719, 0.6122]], "relaxed_in": "r²SCAN+rVV10", "starting_structure": "a calculated one from the Alexandria database"}, "values": {"sites": {"K": {"Vzz_1e21_V_per_m2": -1.41, "asymmetry": 0.53, "isotope": "39K", "quadrupole_coupling_size_MHz": 2.06, "highest_NQR_line_MHz": 1.08}, "Cu": {"Vzz_1e21_V_per_m2": -12.5, "asymmetry": 0.02, "Vzz_axis": "at 88° to its shortest bond (to Cl)", "isotope": "63Cu", "quadrupole_coupling_size_MHz": 66.8, "highest_NQR_line_MHz": 33.4}, "Cl1": {"Vzz_1e21_V_per_m2": 31.3, "asymmetry": 0.28, "isotope": "35Cl", "quadrupole_coupling_size_MHz": 61.8, "highest_NQR_line_MHz": 31.3}, "Cl2": {"Vzz_1e21_V_per_m2": 20.3, "asymmetry": 0.14, "isotope": "35Cl", "quadrupole_coupling_size_MHz": 40.1, "highest_NQR_line_MHz": 20.1}, "Cl3": {"Vzz_1e21_V_per_m2": 21.2, "asymmetry": 0.15, "isotope": "35Cl", "quadrupole_coupling_size_MHz": 41.8, "highest_NQR_line_MHz": 21.0}, "Cl4": {"Vzz_1e21_V_per_m2": 19.6, "asymmetry": 0.29, "isotope": "35Cl", "quadrupole_coupling_size_MHz": 38.7, "highest_NQR_line_MHz": 19.6}}}, "ground_state": {"method": "r²SCAN+rVV10", "program": "dft", "energy_above_hull_meV_per_atom": 60, "magnetic_order": "antiferromagnetic"}, "notes_on_the_results": {"notes": ["By Löwdin's projections, Cu's d orbitals hold 9.40 electrons, and dxy + dx²−y² − (dxz + dyz)/2 − dz² is −0.50, with z along the axis of Vzz. These counts move charge from anions to cations, so they compare only between sites with like neighbours, and to about 0.03 electron. A positive imbalance makes Vzz more positive, but uneven p orbitals, which aren't counted, often outweigh it.", "The remaining notes are on the crystal's structure and ground state.", "The crystal's relaxation moved far from the starting structure.", "In r²SCAN+rVV10, a gap as narrow as this crystal's is often half the real one, or less."]}, "run_times": {"this_property": ["r²SCAN+rVV10 single point with electric field gradients (22 atoms, 80 k-points, spin-polarised): 1.7 min on 16 vCPUs (Intel Xeon).", "r²SCAN+rVV10 single point (22 atoms, 80 k-points, spin-polarised): 1.8 min on 16 vCPUs (Intel Xeon).", "Together these used 57 vCPU-minutes."]}}